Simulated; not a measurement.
{"formula": "Ba2Ni4Ga3Ge", "space_group": "P-4m2", "property": "electric field gradients and quadrupole couplings", "method": {"name": "r²SCAN", "program": "our DFT code", "known_error": "In our tests on 74 crystals, 83 quadrupole couplings of various elements lay typically 10% from the measured ones, and within 25% four times in five, though small ones can be far off."}, "notes": ["The gradients are for atoms at rest. Vzz is the tensor's principal value of largest size. A coupling is the size of eQVzz/h, for the isotope's tabulated quadrupole moment Q (Stone, IAEA, INDC(NDS)-0833, 2021). A site's number counts its element's sites in the structure's order."], "caution": "Some of these results are doubtful; see the notes after them.", "values": {"sites": {"Ba": {"Vzz_1e21_V_per_m2": -7.76, "asymmetry": 0.12, "isotope": "137Ba", "quadrupole_coupling_size_MHz": 44.3, "highest_NQR_line_MHz": 22.2}, "Ni1": {"Vzz_1e21_V_per_m2": null}, "Ni2": {"Vzz_1e21_V_per_m2": null}, "Ni3": {"Vzz_1e21_V_per_m2": 2.37, "asymmetry": 0.78, "isotope": "61Ni", "quadrupole_coupling_size_MHz": 9.29, "highest_NQR_line_MHz": 5.09}, "Ga1": {"Vzz_1e21_V_per_m2": -2.47, "asymmetry": 0.0, "Vzz_axis": "along c", "isotope": "69Ga", "quadrupole_coupling_size_MHz": 10.2, "highest_NQR_line_MHz": 5.1}, "Ga2": {"Vzz_1e21_V_per_m2": 4.13, "asymmetry": 0.06, "Vzz_axis": "along c", "isotope": "69Ga", "quadrupole_coupling_size_MHz": 17.1, "highest_NQR_line_MHz": 8.55}, "Ge": {"Vzz_1e21_V_per_m2": -6.61, "asymmetry": 0.0, "isotope": "73Ge", "quadrupole_coupling_size_MHz": 31.3, "highest_NQR_line_MHz": 5.22}}}, "structure": {"cell": {"a": 4.248, "c": 11.074}, "sites": [["Ba", "2g", 0, 0.5, 0.2495], ["Ni", "1a", 0, 0, 0], ["Ni", "1b", 0.5, 0.5, 0], ["Ni", "2g", 0, 0.5, 0.5995], ["Ga", "1c", 0.5, 0.5, 0.5], ["Ga", "2g", 0, 0.5, 0.9049], ["Ge", "1d", 0, 0, 0.5]], "relaxed_in": "r²SCAN", "starting_structure": "a guess, made by putting other elements into a known structure and scaling its cell"}, "ground_state": {"method": "r²SCAN", "program": "our DFT code", "energy_above_hull_meV_per_atom": 156, "magnetic_order": "none"}, "notes_on_the_results": {"notes": ["In 10²¹ V/m², Vzz comes out as +0.4 (asymmetry 0.00) at Ni1 and +0.07 (asymmetry 0.00) at Ni2. That isn't given as a value, since it changes much with the k-points.", "By Löwdin's projections, Ga1's p orbital along the axis of Vzz holds 0.82 electrons, and the two across it 0.70 each on average; Ga2's p orbital along the axis of Vzz holds 0.79 electrons, and the two across it 0.78 each on average. These counts move charge from anions to cations, so they compare only between sites with like neighbours, and to about 0.03 electron. In our tests an imbalance of under 0.2 electron followed the gradient poorly.", "The gradient at Ni3 is less sure than the known error says. In our repeats of gradients over 0.3 × 10²¹ V/m² that passed our other checks, our DFT code's and VASP's sizes differed by over a quarter at 17 of 48 sites of Ni and 12 of 44 of Ir, against 4% of all others.", "At Ba, Ni3 and Ge, a coarser mesh of k-points may change the gradient by up to a quarter, or by 0.04 × 10²¹ V/m² where it is small."]}, "run_times": {"this_property": ["Our DFT code, r²SCAN single point with electric field gradients, 2 runs (10 atoms): 26 s (968 k-points) and 40 s (1,960 k-points) on 16 vCPUs (AMD EPYC).", "Our DFT code, r²SCAN single point (10 atoms, 432 k-points): 66 s on 4 vCPUs (AMD EPYC).", "Together these used 22 vCPU-minutes."]}}